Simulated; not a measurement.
{"property": "how strain changes a point defect's energies", "host": "fcc Cu", "formula": "Cu", "defect": "Ru on a site of Cu", "symbol": "Ru_Cu", "method": "Plane-wave PAW DFT, in a supercell of 108 sites with 6×6×6 k-points, Methfessel–Paxton smearing of 0.2 eV and the defect's own symmetry, at 0 K and without vibrations, dispersion or spin–orbit coupling. It started on that site and was rattled and relaxed, and no other site was searched. PBEsol relaxed the atoms to 0.005 eV/Å without strain, and to 0.01 at each strain of the series. r²SCAN and RPBE each moved the atoms again, without strain. Each method has its own lattice and elastic constants, and its cutoff's middle is 390 eV in PBEsol, 450 eV in r²SCAN and 390 eV in RPBE. Each relaxed cell was searched for lower electronic states of that symmetry. A strained one starts from the unstrained structure and magnetic order, so another form may come lower under strain. Dipoles come from the stress less the perfect supercell's, averaged over the defect's own symmetry.", "known_error": "On about 4×4×4 k-points the main method (PBEsol, or RPBE in Fe, Co and Ni) missed 63 measured volumes of solutes and vacancies in elemental metals by just over 25% of their mean size on average, with every clear sign right, which narrowly fails a mark that was set beforehand. It was worst in iron and for both vacancies that were checked, whose contractions came out about twice the measured ones. No compound was checked. The series' departures from straight lines depend on the k-mesh, and are unsure.", "definitions": "Strain and stress are positive in tension. The conventional cell's a lies along x and its b in the plane of x and y, and tensors are listed as xx, yy, zz, yz, xz and xy. The elastic dipole is minus the formation energy's slope in the strain, with the atoms' chemical potentials fixed. The relaxation volume is that energy's slope in the pressure, where 1 Å³ is 6.24 meV/GPa. It's the crystal's change of volume at a fixed number of sites. An atom's listed neighbours are only its nearest, and may leave out bonds that are over about a tenth longer. Under biaxial strain the crystal is a film on the named plane with a free face, and under uniaxial stress a bar along the named direction with free sides, both by linear elasticity.", "notes": [], "host_crystal": {"space_group": "Fm-3m", "a_b_c_Å": {"PBEsol": [3.563, 3.563, 3.563], "r²SCAN": [3.576, 3.576, 3.576], "RPBE": [3.673, 3.673, 3.673]}, "volume_per_atom_Å3": {"PBEsol": 11.31, "r²SCAN": 11.43, "RPBE": 12.39}, "bulk_modulus_GPa": {"PBEsol": 168, "r²SCAN": 163, "RPBE": 124}, "elastic_constants_in_PBEsol_GPa": {"C11": 210, "C12": 148, "C44": 93}}, "structure_in_PBEsol": {"point_group_within_0.04_Å": "m-3m", "in_words": "One Ru has 12 Cu at 2.54 Å, and lies on a site of Cu, which in the perfect crystal has 12 neighbours at a mean 2.52 Å.", "nearest_atoms_Å": ["Ru 0.00 0.00 0.00", "Cu 1.80 1.80 0.00", "Cu 1.80 0.00 1.80", "Cu 1.80 0.00 -1.80", "Cu -1.80 1.80 0.00", "Cu -1.80 -1.80 0.00", "Cu 0.00 -1.80 -1.80", "Cu -1.80 0.00 1.80", "Cu 0.00 1.80 1.80", "Cu 0.00 -1.80 1.80", "Cu 1.80 -1.80 0.00", "Cu -1.80 0.00 -1.80", "Cu 0.00 1.80 -1.80"]}, "Bader_charges_and_volumes_in_PBEsol": "Ru -0.21 e and 14.9 Å³", "elastic_dipole_eV": {"PBEsol": [3.1, 3.1, 3.1, 0.0, 0.0, 0.0], "r²SCAN": [3.1, 3.1, 3.1, 0.0, 0.0, 0.0], "RPBE": [1.9, 1.9, 1.9, 0.0, 0.0, 0.0]}, "relaxation_volume_Å3": {"PBEsol": 3.0, "r²SCAN": 3.1, "RPBE": 2.4}, "slopes_of_the_formation_energy": {"meV_per_%_of_biaxial_strain": {"(1 1 1)": {"PBEsol": -40, "r²SCAN": -40, "RPBE": -25}}, "meV_per_%_of_strain_under_uniaxial_stress": {"[1 0 0]": {"PBEsol": -5, "r²SCAN": -5, "RPBE": -4}}}, "agreement_of_the_methods": "Each of the defect's volumes and slopes has 3 methods. Of the 2 that aren't close to zero, they agree on every sign, and their range is a median 30% of the largest size.", "series_in_PBEsol": {"hydrostatic_pressure": {"volume_change_%": [-1.5, 0.0, 1.5], "pressure_GPa": [2.62, 0.0, -2.42], "defect": {"change_in_formation_energy_meV": [49, 0, -44], "mean_distance_from_Ru_to_its_12_nearest_Cu_Å": [2.533, 2.545, 2.557]}}, "biaxial_strain_on_(1 1 1)": {"strain_%": [-2.0, -1.0, 0.0, 1.0, 2.0], "stress_GPa": [-7.39, -3.45, 0.0, 3.0, 5.59], "volume_change_per_unit_strain": 1.28, "defect": {"change_in_formation_energy_meV": [84, 41, 0, -38, -72], "mean_distance_from_Ru_to_its_12_nearest_Cu_Å": [2.526, 2.536, 2.545, 2.554, 2.564]}}, "uniaxial_stress_along_[1 0 0]": {"strain_%": [-1.0, 0.0, 1.0], "stress_GPa": [-0.84, 0.0, 0.92], "volume_change_per_unit_strain": 0.17, "defect": {"change_in_formation_energy_meV": [3, 0, -7], "mean_distance_from_Ru_to_its_12_nearest_Cu_Å": [2.544, 2.545, 2.546]}}}, "run_times": ["PBEsol relaxation, in the DFT code (108 atoms): 54 s on 16 vCPUs (AMD EPYC).", "PBEsol relaxation and search for lower states of the perfect supercell, in the DFT code (108 atoms): 97 s on 16 vCPUs (AMD EPYC).", "PBEsol relaxation and search for lower states, in the DFT code (108 atoms): 193 s on 16 vCPUs (AMD EPYC).", "PBEsol relaxations and searches for lower states under strain of the perfect supercell, in the DFT code, 3 runs (108 atoms): 188 to 778 s each on 16 vCPUs (AMD EPYC).", "PBEsol relaxations and searches for lower states under strain, in the DFT code, 3 runs (108 atoms): 442 to 1,688 s each on 16 vCPUs (AMD EPYC).", "r²SCAN relaxation and search for lower states of the perfect supercell, in the DFT code (108 atoms): 186 s on 16 vCPUs (AMD EPYC).", "r²SCAN relaxation and search for lower states, in the DFT code (108 atoms): 415 s on 16 vCPUs (AMD EPYC).", "RPBE relaxation and search for lower states of the perfect supercell, in the DFT code (108 atoms): 114 s on 16 vCPUs (AMD EPYC).", "RPBE relaxation and search for lower states, in the DFT code (108 atoms): 280 s on 16 vCPUs (AMD EPYC)."]}